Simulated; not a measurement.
{"formula": "Ta3TeCl7", "space_group": "P-3m1", "property": "electric field gradients and quadrupole couplings", "method": {"name": "r²SCAN+rVV10", "program": "dft", "known_error": "In our tests on 74 crystals, 83 quadrupole couplings of various elements lay typically 10% from the measured ones, and within 25% four times in five, though small ones can be far off."}, "notes": ["The gradients are for atoms at rest. Vzz is the tensor's principal value of largest size. A coupling is the size of eQVzz/h, for the isotope's tabulated quadrupole moment Q (Stone, IAEA, INDC(NDS)-0833, 2021). A site's number counts its element's sites in the structure's order.", "Spin–orbit coupling is left out, which can move the gradients at and beside Ta and Te. In our tests it moved some heavy elements' by next to nothing, and Bi's in Bi₂Se₃ by over half."], "caution": "The crystal's structure or ground state is in some doubt; see the notes after the results.", "structure": {"cell": {"a": 6.855, "c": 12.694}, "sites": [["Ta", "6i", 0.472, 0.528, 0.2397], ["Te", "2d", "1/3", "2/3", 0.4093], ["Cl", "2d", "1/3", "2/3", 0.8674], ["Cl", "6i", 0.1655, 0.8345, 0.6617], ["Cl", "6i", 0.1677, 0.8323, 0.1149]], "relaxed_in": "r²SCAN+rVV10", "starting_structure": "a guess, made by putting other elements into another crystal's structure, and relaxing or resizing it with learned potentials"}, "values": {"sites": {"Ta": {"Vzz_1e21_V_per_m2": -15.9, "asymmetry": 0.32, "isotope": "181Ta", "quadrupole_coupling_size_MHz": 1216, "highest_NQR_line_MHz": 258}, "Te": {"Vzz_1e21_V_per_m2": 5.24, "asymmetry": 0.0}, "Cl1": {"Vzz_1e21_V_per_m2": -4.42, "asymmetry": 0.0, "Vzz_axis": "along c", "isotope": "35Cl", "quadrupole_coupling_size_MHz": 8.74, "highest_NQR_line_MHz": 4.37}, "Cl2": {"Vzz_1e21_V_per_m2": 8.91, "asymmetry": 0.58, "Vzz_axis": "at right angles to c", "isotope": "35Cl", "quadrupole_coupling_size_MHz": 17.6, "highest_NQR_line_MHz": 9.27}, "Cl3": {"Vzz_1e21_V_per_m2": -6.76, "asymmetry": 0.28, "Vzz_axis": "at 90° to its shortest bond (to Ta)", "isotope": "35Cl", "quadrupole_coupling_size_MHz": 13.4, "highest_NQR_line_MHz": 6.76}}}, "ground_state": {"method": "r²SCAN+rVV10", "program": "dft", "energy_above_hull_meV_per_atom": 0, "magnetic_order": "none"}, "notes_on_the_results": {"notes": ["By Löwdin's projections, Cl1's p orbital along the axis of Vzz holds 1.86 electrons, and the two across it 1.78 each on average; Cl2's p orbital along the axis of Vzz holds 1.68 electrons, and the two across it 1.84 each on average; Cl3's p orbital along the axis of Vzz holds 1.83 electrons, and the two across it 1.72 each on average. These counts move charge from anions to cations, so they compare only between sites with like neighbours, and to about 0.03 electron. In our tests an imbalance of under 0.2 electron followed the gradient poorly.", "The remaining notes are on the crystal's structure and ground state.", "Learned potentials relaxed some other structures of this formula and put them higher, and DFT didn't calculate them, so one may still be lower.", "At its size, the gap in r²SCAN+rVV10 is typically 20 to 40% too narrow, by our tests, and can be under half the real one."]}, "run_times": {"this_property": ["r²SCAN+rVV10 single point with electric field gradients (22 atoms, 108 k-points): 13 s on 16 vCPUs (Intel Xeon).", "r²SCAN+rVV10 single point (22 atoms, 108 k-points): 16 s on 16 vCPUs (Intel Xeon).", "Together these used 7.7 vCPU-minutes."]}}